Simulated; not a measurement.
{"formula": "Sr2P7Br", "space_group": "P2_13", "property": "piezoelectric response", "method": {"name": "r²SCAN, from the Berry phases and stresses of strained cells, the Born charges and the vibrations at Γ, at 0 K", "program": "dft", "known_error": "In our tests of r²SCAN on three crystals like wurtzite, d₃₃ was 2 to 20% from the measured one, and a soft crystal's coefficients, or those whose electrons' and atoms' parts largely cancel, can be much further off."}, "notes": ["The coefficients are the independent ones of one domain, in Voigt's notation, with x along a and y in the plane of a and b. e is for a held strain, and d for a free crystal. Both change sign in the inverted crystal.", "The remaining notes are on the crystal's structure and ground state.", "The gap in r²SCAN is typically 20 to 30% too narrow, by our tests."], "caution": "Some of these results are doubtful; see the notes after them.", "structure": {"cell": {"a": 9.892}, "sites": [["Sr", "4a", 0.087, 0.087, 0.087], ["Sr", "4a", 0.3516, 0.3516, 0.3516], ["P", "4a", 0.5356, 0.5356, 0.5356], ["P", "12b", 0.0572, 0.3819, 0.2175], ["P", "12b", 0.1119, 0.77, 0.2021], ["Br", "4a", 0.9039, 0.9039, 0.9039]], "relaxed_in": "r²SCAN", "starting_structure": "a calculated one from the Materials Project"}, "values": {"largest_longitudinal_e_C_per_m2": 1.04, "largest_longitudinal_d_pC_per_N": null, "largest_shear_d_pC_per_N": null, "size_of_hydrostatic_d_pC_per_N": 0.0, "largest_longitudinal_g_mV_m_per_N": 142, "largest_thickness_coupling_k2_percent": 9.0, "largest_shear_thickness_coupling_k2_percent": null, "largest_clamped_film_e31f_C_per_m2": 1.02, "largest_harvesting_figure_GPa": null, "e_C_per_m2": {"e14": 0.9}, "d_pC_per_N": null, "elastic_constants_GPa": {"C11": 36.9, "C12": 31.0, "C44": 13.3}}, "ground_state": {"method": "r²SCAN", "program": "dft", "energy_above_hull_meV_per_atom": 0, "magnetic_order": "none"}, "notes_on_the_results": {"notes": ["Strain coefficient, for a free crystal, as calculated but too unsure to count: d₁₄ = 67.3 pC/N.", "The longitudinal e is largest in size along [111], at +1.04 C/m². Of that, +0.08 comes from the electrons with the atoms held, and +0.96 from the atoms' shifts, to which the vibration at 29 cm⁻¹ (54% Sr and 41% Br, by kinetic energy) gives +0.74.", "A plate's most nearly longitudinal thickness vibration has a coupling k² of up to 9.0%, with the plate's normal along [111]. Along it, the static permittivity with the cell held is 24.1, and the stiffness against stretching is 51 GPa. A shear thickness vibration's k² is too unsure to count as a result, since a small error in the forces would change it by more than a quarter.", "In a film that its substrate holds in the plane, the transverse coefficient e₃₁,f, which is the charge on its faces for a stretch in the plane, is up to 1.02 C/m² in size, with the film's normal along (x, y, z) = (0.59, 0.59, 0.54). With that normal, e₃₁,f is −1.02 C/m² for a stretch along (x, y, z) = (0.71, −0.71, 0.00), against −0.98 for one across that. Of the −1.02, −0.08 comes from the electrons with the atoms held, and −0.94 from the atoms' shifts, to which the vibration at 29 cm⁻¹ (54% Sr and 41% Br, by kinetic energy) gives −0.72. Its square over the permittivity is too unsure to count as a result, since a small error in the forces would change that by more than a quarter.", "The strain coefficients d are too unsure to count one by one, since together they would change by more than a quarter with C₁₁, C₂₂, … C₆₆ each 1 GPa stiffer and the vibrations stiffer by their likely error. Most of that change comes from the vibrations, the lowest of which is at 19 cm⁻¹. So stiffened, the largest longitudinal d would be 28.1 pC/N and the largest shear coefficient would be 48.7 pC/N. A plate's largest voltage coefficient g is less sensitive, and is 142 mV m/N in size, with the field along [111]. The crystal isn't polar, so an equal pressure on all sides gives no polarisation.", "Those oversensitive figures came out as follows: the shear k² 22.1%, e₃₁,f²/ε 4.4 GPa, the largest longitudinal d 38.9 pC/N and the largest shear coefficient 67.3 pC/N.", "The lowest vibration at Γ, at 19 cm⁻¹, is too near zero to tell whether the crystal would distort."]}, "run_times": {"this_property": ["r²SCAN DFPT Γ-point phonons, permittivity and Born charges with their ground state (40 atoms, 3×3×3 k-mesh, further k-points of its own for the field's response): 6.8 min on 16 vCPUs (Intel Xeon).", "r²SCAN DFPT Γ-point phonons with their ground state (40 atoms, 54 k-points): 9.2 min on 16 vCPUs (Intel Xeon).", "r²SCAN single point with Berry-phase polarisation (40 atoms, 3×3×3 k-mesh): 65 s on 4 vCPUs (Intel Xeon).", "r²SCAN single point with Berry-phase polarisation, 2 runs (40 atoms, 3×3×3 k-mesh): 36 to 49 s each on 16 vCPUs (Intel Xeon).", "Together these used 4.7 vCPU-hours."]}}